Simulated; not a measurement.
{"material": "amorphous Ho₂Si₂O₇ on Si", "family": "amorphous insulators on silicon, germanium and other cubic channels", "design": {"channel": "Si", "host": "Si", "guest": "Ho", "share": 0.5, "nitrogen": 0}, "what": "one cell of amorphous Ho₂Si₂O₇", "formula": "Ho20O70Si20", "method": "Quenched from the melt with the learned potential PET-MAD, which also gave the vibrations, and relaxed with its cell in r²SCAN (our DFT code). The gap with vibrations is from one snapshot, so its difference from the gap at rest is noisy. A gap is at Γ. It passes over one filled level for every 20 anions, and up to as many empty ones that are spread over fewer than ten atoms. The optical permittivity is from r²SCAN in VASP.", "check_against_measurements": {"summary": "This method failed its check, against internal photoemission from one group on 12 channels and photoemission from seven groups on silicon. Between channels, a change in the insulator's conduction edge over the channel's valence edge was 0.68 eV off (root mean square), where 0.5 was allowed and predicting no change gives 0.70. A change of insulator was 0.69 eV off for electrons, against 0.64, and 0.87 for holes, against 0.92. Without silica, both were about twice as far off as predicting no change. Against internal photoemission, the conduction edges of insulators other than silica lay 0.5 eV too low on silicon, on average, and 0.5 eV too high on germanium. Barriers for holes were 0.7 eV too high on average, and Al₂O₃'s and HfO₂'s on silicon 0.9 to 2.3 eV too high. Nine of the alloy channels weren't compared, SiGe among them. The channel's gap, which the barrier for electrons subtracts, is unchecked, as are the density, the permittivity and the bonds.", "properties": {}}, "known_limit": "Where our DFT code holds a lanthanide's 4f shell in the core, it uses pslibrary's PAW files with an added f projector. That projector was set by agreement with VASP, so a repeat in VASP isn't wholly independent.", "caveats": ["The learned potential treated Ho as Y. DFT has Ho with its 4f shell in the core, so the edges leave out any 4f levels.", "By our own rule, a cell is partly crystallised if its cations' strongest Bragg peak is over half a perfect crystal's. Glassy ones have 0.15 to 0.4 of it, and some lie between.", "The hybrid's gaps of these glasses can miss those of real films by about 2 eV either way. Silica's is 9.9 eV against a measured 8.9 (Afanas'ev and Stesmans, 2000)."], "quench_ps": 13.8, "partly_crystallised": false, "density_g_cm3": 5.48, "optical_permittivity_zz": 2.952, "gap_ev": {"r2scan": 5.049, "hse06": 6.144, "dielectric_dependent_pbe0": 7.754, "dielectric_dependent_pbe0_with_vibrations": 7.398}, "cations": {"Ho": {"anions_around": 6.55, "median_bond_angstrom": 2.287}, "Si": {"anions_around": 4.0, "median_bond_angstrom": 1.628}}, "largest_force_left_ev_angstrom": 0.041, "structure_from_learned_potential": {"lattice_angstrom": [[11.528, 0.0, 0.0], [0.0, 11.528, 0.0], [0.0, 0.0, 11.528]], "sites_fractional": [["Ho", 0.0722, 0.2087, 0.06], ["O", 0.5454, 0.0331, 0.948], ["O", 0.4566, 0.6172, 0.9737], ["Si", 0.9642, 0.2458, 0.6081], ["O", 0.0977, 0.0497, 0.1722], ["Si", 0.7536, 0.0895, 0.3475], ["O", 0.7241, 0.52, 0.8115], ["O", 0.3369, 0.3391, 0.3185], ["Si", 0.6785, 0.6142, 0.7141], ["O", 0.7164, 0.884, 0.0223], ["O", 0.0152, 0.4341, 0.3555], ["O", 0.4775, 0.8019, 0.8429], ["O", 0.2041, 0.8501, 0.6384], ["Si", 0.9409, 0.0498, 0.8106], ["O", 0.28, 0.7126, 0.835], ["Ho", 0.3986, 0.7524, 0.666], ["O", 0.3388, 0.7912, 0.04], ["Si", 0.5313, 0.598, 0.0949], ["O", 0.9551, 0.295, 0.167], ["O", 0.518, 0.8466, 0.5381], ["Si", 0.3873, 0.7301, 0.9235], ["O", 0.4658, 0.6611, 0.2037], ["O", 0.2268, 0.0235, 0.4913], ["Si", 0.6748, 0.3948, 0.8726], ["O", 0.0, 0.8846, 0.5189], ["Ho", 0.3293, 0.522, 0.2279], ["O", 0.9222, 0.9412, 0.0809], ["Ho", 0.2097, 0.2553, 0.7647], ["O", 0.2726, 0.8948, 0.2272], ["Si", 0.5058, 0.9793, 0.5846], ["O", 0.652, 0.6586, 0.3891], ["O", 0.842, 0.7513, 0.1711], ["Si", 0.1788, 0.4692, 0.9299], ["Ho", 0.6466, 0.331, 0.1788], ["Si", 0.759, 0.6717, 0.4763], ["O", 0.3512, 0.0378, 0.0599], ["Ho", 0.1549, 0.3428, 0.4645], ["Ho", 0.0774, 0.0522, 0.3812], ["O", 0.743, 0.5795, 0.5863], ["O", 0.158, 0.2168, 0.3191], ["O", 0.3655, 0.7045, 0.4267], ["O", 0.4928, 0.0757, 0.4892], ["Ho", 0.3976, 0.3645, 0.9883], ["O", 0.8421, 0.313, 0.5932], ["O", 0.3697, 0.1957, 0.8904], ["Si", 0.0878, 0.7929, 0.5775], ["Ho", 0.4329, 0.4423, 0.6914], ["O", 0.5337, 0.4032, 0.858], ["O", 0.7186, 0.1573, 0.2258], ["O", 0.6633, 0.6258, 0.0782], ["Ho", 0.6366, 0.9063, 0.8448], ["Ho", 0.8314, 0.5731, 0.0282], ["O", 0.7694, 0.8063, 0.5175], ["Ho", 0.6331, 0.0192, 0.1291], ["O", 0.607, 0.0089, 0.6786], ["O", 0.927, 0.1333, 0.69], ["Ho", 0.717, 0.3855, 0.4663], ["O", 0.3159, 0.3175, 0.5914], ["O", 0.1211, 0.3395, 0.9257], ["O", 0.0173, 0.7255, 0.6799], ["O", 0.3833, 0.9639, 0.6609], ["Si", 0.0445, 0.9248, 0.1484], ["Si", 0.9292, 0.4046, 0.2458], ["O", 0.7942, 0.4022, 0.2881], ["O", 0.4984, 0.4602, 0.1262], ["O", 0.5394, 0.6077, 0.6895], ["O", 0.2215, 0.5243, 0.3939], ["O", 0.0705, 0.3266, 0.6537], ["Si", 0.2465, 0.992, 0.6234], ["Ho", 0.0408, 0.6246, 0.309], ["O", 0.9493, 0.5247, 0.1682], ["O", 0.3073, 0.587, 0.6072], ["O", 0.0349, 0.8582, 0.2733], ["O", 0.2552, 0.4865, 0.0507], ["O", 0.5763, 0.3467, 0.3502], ["Si", 0.2643, 0.6267, 0.4799], ["O", 0.0184, 0.1996, 0.4881], ["Ho", 0.8654, 0.8493, 0.6753], ["Ho", 0.8546, 0.8527, 0.3441], ["O", 0.1386, 0.7003, 0.4821], ["Ho", 0.4576, 0.2523, 0.4595], ["O", 0.123, 0.8373, 0.0631], ["Ho", 0.5196, 0.7864, 0.351], ["O", 0.9922, 0.125, 0.9128], ["O", 0.7246, 0.4068, 0.0054], ["O", 0.8046, 1.0, 0.8001], ["O", 0.0077, 0.9268, 0.79], ["Si", 0.3648, 0.997, 0.194], ["O", 0.5738, 0.3313, 0.5954], ["O", 0.4887, 0.9366, 0.2163], ["Si", 0.2389, 0.7908, 0.137], ["O", 0.1927, 0.0794, 0.7144], ["O", 0.7185, 0.2776, 0.8156], ["O", 0.7205, 0.1662, 0.4592], ["O", 0.3542, 0.1137, 0.2735], ["Si", 0.2772, 0.2317, 0.248], ["O", 0.2051, 0.6738, 0.2038], ["O", 0.8962, 0.7454, 0.9507], ["Ho", 0.0858, 0.7535, 0.863], ["O", 0.6921, 0.959, 0.3169], ["O", 0.7199, 0.7436, 0.7522], ["Ho", 0.712, 0.1778, 0.665], ["O", 0.0867, 0.5716, 0.9106], ["O", 0.2882, 0.4378, 0.8335], ["O", 0.8871, 0.0436, 0.351], ["Si", 0.8417, 0.8271, 0.0535], ["O", 0.8828, 0.6563, 0.4084], ["O", 0.512, 0.2086, 0.073], ["Si", 0.4404, 0.1191, 0.9838], ["O", 0.2597, 0.2596, 0.1138]]}, "structure_after_r2scan": {"lattice_angstrom": [[11.681, 0.136, -0.08], [0.136, 11.604, 0.139], [-0.08, 0.139, 11.137]], "sites_fractional": [["Ho", 0.0689, 0.2145, 0.0541], ["O", 0.5512, 0.0301, 0.9466], ["O", 0.4598, 0.618, 0.9739], ["Si", 0.9646, 0.2485, 0.6042], ["O", 0.0944, 0.0536, 0.1667], ["Si", 0.7538, 0.0923, 0.3543], ["O", 0.719, 0.5094, 0.8096], ["O", 0.3427, 0.335, 0.3036], ["Si", 0.6715, 0.6111, 0.7138], ["O", 0.7188, 0.8793, 0.0302], ["O", 0.0225, 0.452, 0.3411], ["O", 0.4795, 0.8063, 0.843], ["O", 0.2007, 0.8507, 0.6371], ["Si", 0.9471, 0.0436, 0.8087], ["O", 0.2861, 0.7166, 0.8326], ["Ho", 0.397, 0.7566, 0.6579], ["O", 0.3398, 0.7893, 0.0436], ["Si", 0.5334, 0.5921, 0.0992], ["O", 0.9557, 0.2978, 0.1675], ["O", 0.5187, 0.8551, 0.5359], ["Si", 0.3918, 0.7333, 0.9241], ["O", 0.4665, 0.6533, 0.21], ["O", 0.214, 0.0287, 0.4904], ["Si", 0.6681, 0.3835, 0.8695], ["O", 0.9913, 0.8785, 0.5244], ["Ho", 0.329, 0.5212, 0.2286], ["O", 0.9233, 0.9396, 0.0725], ["Ho", 0.2179, 0.2562, 0.7589], ["O", 0.2792, 0.8927, 0.2318], ["Si", 0.5004, 0.9856, 0.5847], ["O", 0.6536, 0.6703, 0.3853], ["O", 0.862, 0.7541, 0.1835], ["Si", 0.181, 0.4655, 0.9289], ["Ho", 0.654, 0.3314, 0.1826], ["Si", 0.7595, 0.6746, 0.4763], ["O", 0.3553, 0.0325, 0.0517], ["Ho", 0.1514, 0.3504, 0.4591], ["Ho", 0.0732, 0.0675, 0.3738], ["O", 0.7385, 0.5775, 0.5859], ["O", 0.1603, 0.2251, 0.3134], ["O", 0.3626, 0.7134, 0.4409], ["O", 0.4845, 0.0873, 0.4899], ["Ho", 0.3992, 0.3568, 0.9938], ["O", 0.8398, 0.3105, 0.6008], ["O", 0.3776, 0.1968, 0.8808], ["Si", 0.0879, 0.7887, 0.5762], ["Ho", 0.4264, 0.4506, 0.692], ["O", 0.5299, 0.4014, 0.8601], ["O", 0.7192, 0.1584, 0.2263], ["O", 0.6646, 0.6193, 0.0821], ["Ho", 0.6361, 0.9006, 0.8458], ["Ho", 0.8162, 0.5665, 0.0005], ["O", 0.7718, 0.8029, 0.5308], ["Ho", 0.6361, 0.0197, 0.1333], ["O", 0.6006, 0.0109, 0.6836], ["O", 0.9359, 0.1281, 0.683], ["Ho", 0.71, 0.3887, 0.4784], ["O", 0.3114, 0.3213, 0.592], ["O", 0.1188, 0.3415, 0.9165], ["O", 0.0274, 0.7182, 0.6866], ["O", 0.3779, 0.9627, 0.6577], ["Si", 0.0441, 0.9295, 0.1452], ["Si", 0.9266, 0.4092, 0.2426], ["O", 0.7981, 0.3998, 0.2979], ["O", 0.5019, 0.4555, 0.1268], ["O", 0.535, 0.612, 0.6879], ["O", 0.2426, 0.5178, 0.4029], ["O", 0.0713, 0.3245, 0.6494], ["Si", 0.2405, 0.992, 0.6257], ["Ho", 0.0148, 0.6416, 0.2783], ["O", 0.928, 0.5249, 0.151], ["O", 0.3023, 0.5937, 0.6188], ["O", 0.0361, 0.8664, 0.2767], ["O", 0.2556, 0.4769, 0.0557], ["O", 0.5792, 0.3483, 0.3511], ["Si", 0.2624, 0.6285, 0.4832], ["O", 0.0112, 0.2155, 0.474], ["Ho", 0.8714, 0.828, 0.6945], ["Ho", 0.8615, 0.8621, 0.3612], ["O", 0.1357, 0.6985, 0.4761], ["Ho", 0.4561, 0.265, 0.4624], ["O", 0.1263, 0.8422, 0.0628], ["Ho", 0.5119, 0.7849, 0.3521], ["O", 0.986, 0.1223, 0.9142], ["O", 0.7243, 0.3967, 0.0037], ["O", 0.8102, 0.9956, 0.7902], ["O", 0.0127, 0.9202, 0.7966], ["Si", 0.3673, 0.9944, 0.1923], ["O", 0.5595, 0.3573, 0.5919], ["O", 0.4929, 0.9366, 0.2187], ["Si", 0.2406, 0.7919, 0.1416], ["O", 0.1926, 0.0788, 0.722], ["O", 0.7082, 0.2662, 0.812], ["O", 0.7166, 0.1642, 0.4697], ["O", 0.3491, 0.108, 0.2718], ["Si", 0.2783, 0.2289, 0.2402], ["O", 0.2029, 0.6741, 0.2061], ["O", 0.8932, 0.7435, 0.9473], ["Ho", 0.1019, 0.7522, 0.8663], ["O", 0.6988, 0.963, 0.3236], ["O", 0.7179, 0.7324, 0.7633], ["Ho", 0.7318, 0.1532, 0.672], ["O", 0.0947, 0.5735, 0.9106], ["O", 0.2903, 0.434, 0.8359], ["O", 0.8871, 0.0494, 0.3613], ["Si", 0.8468, 0.8239, 0.0565], ["O", 0.8826, 0.6594, 0.4115], ["O", 0.512, 0.2006, 0.0754], ["Si", 0.4449, 0.1155, 0.9787], ["O", 0.2579, 0.2483, 0.0995]]}, "run_times": ["r²SCAN and HSE06 on the channel's crystal in our DFT code (8 atoms): 26 s on 16 vCPUs (Intel Xeon).", "melt, quench and vibrations of the glass with PET-MAD, 6 runs (110 atoms): 1,459 to 1,512 s each on 4 vCPUs (AMD EPYC).", "r²SCAN relaxation of the glass in our DFT code, 6 runs (110 atoms): 157 to 407 s each on 16 vCPUs (AMD EPYC, Intel Xeon).", "levels of the glass in our DFT code, once with HSE06 and twice with dielectric-dependent PBE0, 6 runs (110 atoms): 217 to 561 s each on 16 vCPUs (AMD EPYC, Intel Xeon).", "melt and quench of the insulator on the channel with PET-MAD, 10 runs (225 atoms): 557 to 1,465 s each on 16 vCPUs (AMD EPYC, Intel Xeon).", "r²SCAN relaxation of the stack in our DFT code, 10 runs (225 atoms): 136 to 339 s each on 16 vCPUs (AMD EPYC, Intel Xeon)."]}